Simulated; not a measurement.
{"formula": "RhZn3", "space_group": "I4/mmm", "property": "electric field gradients and quadrupole couplings", "method": {"name": "r²SCAN", "program": "dft", "known_error": "In our tests on 74 crystals, 83 quadrupole couplings of various elements lay typically 10% from the measured ones, and within 25% four times in five, though small ones can be far off."}, "notes": ["The gradients are for atoms at rest. Vzz is the tensor's principal value of largest size. A coupling is the size of eQVzz/h, for the isotope's tabulated quadrupole moment Q (Stone, IAEA, INDC(NDS)-0833, 2021). A site's number counts its element's sites in the structure's order."], "caution": "Some of these results are doubtful; see the notes after them.", "structure": {"cell": {"a": 3.662, "c": 8.036}, "sites": [["Rh", "2a", 0, 0, 0], ["Zn", "2b", 0, 0, 0.5], ["Zn", "4d", 0, 0.5, 0.25]], "relaxed_in": "r²SCAN", "starting_structure": "a calculated one from the Materials Project"}, "values": {"sites": {"Rh": {"Vzz_1e21_V_per_m2": -4.05, "asymmetry": 0.0}, "Zn1": {"Vzz_1e21_V_per_m2": 5.62, "asymmetry": 0.0, "Vzz_axis": "along c", "isotope": "67Zn", "quadrupole_coupling_size_MHz": 16.6, "highest_NQR_line_MHz": 4.98}, "Zn2": {"Vzz_1e21_V_per_m2": -3.55, "asymmetry": 0.0, "Vzz_axis": "along c", "isotope": "67Zn", "quadrupole_coupling_size_MHz": 10.5, "highest_NQR_line_MHz": 3.14}}}, "ground_state": {"method": "r²SCAN", "program": "dft", "energy_above_hull_meV_per_atom": 22, "magnetic_order": "none"}, "notes_on_the_results": {"notes": ["At Rh, a coarser mesh of k-points may change the gradient by up to a quarter, or by 0.04 × 10²¹ V/m² where it is small.", "The remaining notes are on the crystal's structure and ground state.", "The crystal lies 22 meV per atom above another structure of this formula, one from Alexandria in space group I4/mmm too but with its atoms arranged differently."]}, "run_times": {"this_property": ["r²SCAN single point with electric field gradients (4 atoms, 21,296 k-points): 10 s on 16 vCPUs (AMD EPYC).", "r²SCAN single point with electric field gradients (4 atoms, 7,776 k-points): 21 s on 4 vCPUs (AMD EPYC).", "Together these used 4.1 vCPU-minutes."]}}